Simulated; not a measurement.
{"formula": "Pd5Bi2", "space_group": "Cccm", "property": "electric field gradients and quadrupole couplings", "method": {"name": "r²SCAN", "program": "our DFT code", "known_error": "In our tests on 74 crystals, 83 quadrupole couplings of various elements lay typically 10% from the measured ones, and within 25% four times in five, though small ones can be far off."}, "notes": ["The gradients are for atoms at rest. Vzz is the tensor's principal value of largest size. A coupling is the size of eQVzz/h, for the isotope's tabulated quadrupole moment Q (Stone, IAEA, INDC(NDS)-0833, 2021, and for Bi arXiv:2503.19488). A site's number counts its element's sites in the structure's order. The gradients are calculated with harder PAW data than usual, which can change the gradients at elements other than Bi by about a tenth.", "Spin–orbit coupling is left out, which can move the gradients at and beside Bi. In our tests it moved some heavy elements' by next to nothing, and Bi's in Bi₂Se₃ by over half."], "caution": "Some of these results are doubtful; see the notes after them.", "structure": {"cell": {"a": 6.824, "b": 12.725, "c": 5.846}, "sites": [["Pd", "4a", 0, 0, 0.25], ["Pd", "8h", 0, 0.228, 0.25], ["Pd", "8l", 0.2113, 0.3803, 0], ["Bi", "8l", 0.2048, 0.6063, 0]], "relaxed_in": "r²SCAN", "starting_structure": "a calculated one from the Alexandria database"}, "values": {"sites": {"Pd1": {"Vzz_1e21_V_per_m2": 4.07, "asymmetry": 0.81, "isotope": "105Pd", "quadrupole_coupling_size_MHz": 64.9, "highest_NQR_line_MHz": 17.7}, "Pd2": {"Vzz_1e21_V_per_m2": -5.08, "asymmetry": 0.98, "isotope": "105Pd", "quadrupole_coupling_size_MHz": 81.1, "highest_NQR_line_MHz": 21.5}, "Pd3": {"Vzz_1e21_V_per_m2": -3.52, "asymmetry": 0.06, "isotope": "105Pd", "quadrupole_coupling_size_MHz": 56.2, "highest_NQR_line_MHz": 16.9}, "Bi": {"Vzz_1e21_V_per_m2": -15.2, "asymmetry": 0.02, "Vzz_axis": "at 31° to its shortest bond (to Pd)", "isotope": "209Bi", "quadrupole_coupling_size_MHz": 155, "highest_NQR_line_MHz": 25.9}}}, "ground_state": {"method": "r²SCAN", "program": "our DFT code", "energy_above_hull_meV_per_atom": 27, "magnetic_order": "none"}, "notes_on_the_results": {"notes": ["Among the atoms of Bi, Vzz lies along 2 different directions.", "By Löwdin's projections, Bi's p orbital along the axis of Vzz holds 1.08 electrons, and the two across it 1.01 each on average. These counts move charge from anions to cations, so they compare only between sites with like neighbours, and to about 0.03 electron. In our tests an imbalance of under 0.2 electron followed the gradient poorly.", "The gradient at Pd1, Pd2 and Pd3 is what is left of large parts that cancel. In our repeats of gradients over 0.3 × 10²¹ V/m² that passed our other checks, our DFT code's and VASP's sizes differed by over a quarter at 3 of 36 sites of Pd and 12 of 55 of Pt.", "At Pd1, Pd2 and Pd3, a coarser mesh of k-points may change the gradient by up to a quarter, or by 0.04 × 10²¹ V/m² where it is small.", "Where the asymmetry is near 1, Vzz's sign and axis say little.", "The remaining notes are on the crystal's structure and ground state.", "The crystal lies 27 meV per atom above another structure of this formula, one from the Materials Project in space group C2/m."]}, "run_times": {"this_property": ["Our DFT code, r²SCAN single point with electric field gradients, 2 runs (14 atoms, 800 eV cutoff): 41 s (336 k-points) and 58 s (720 k-points) on 16 vCPUs (Intel Xeon).", "Our DFT code, r²SCAN single point (14 atoms, 336 k-points): 23 s on 16 vCPUs (Intel Xeon).", "Together these used 33 vCPU-minutes."]}}